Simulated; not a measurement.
{"formula": "MgFeSn2O6", "space_group": "P1", "property": "surface energy and band edges", "of": {"face": "(1 -1 1)", "terminations": ["O, with 2 O at 0.77 Å beneath it as cut", "O, with 2 O at 0.82 Å beneath it as cut"]}, "method": {"name": "r²SCAN+U (U = 2.5 eV on Fe) on a slab, with HSE06 for the band edges that are marked so", "program": "dft", "known_error": "Magnets with a gap are untested, and on ten faces of other crystals ionisation energies were on average 0.8 eV too low in r²SCAN and 0.4 eV off in HSE06, and up to 1.7 and 1.1 too low. No slab in those tests had a U."}, "notes": ["Those differ slightly, which adds to the error of any difference between the runs, and can by itself fail a check.", "The slab was started in the crystal's magnetic order, and no other was tried at the face.", "The moments are sizes, for each element's outermost atoms, however deep those lie. Each is within a sphere whose radius is about 0.4 of its atom's shortest bond, so a change in that bond at the face changes the value by that alone.", "The cut parts a slightly buckled plane of atoms, and a face that ends in the whole plane can have very different values.", "The slab's two sides differ, so its energy and stress are their means, and any pair of numbers is in the order of the terminations.", "The slab is bare and stoichiometric. A learned potential (PET-OMat) chose its cut and starting positions, from which r²SCAN+U relaxed it, with its middle held. A reconstruction may have been missed.", "The values leave out spin–orbit coupling.", "The remaining notes are on the crystal's structure and ground state.", "In our tests on oxides, the gap in r²SCAN with a U missed measured ones by 0.5 eV on average, and was about as often too wide as too narrow.", "r²SCAN+U can choose the wrong magnetic order, or give one to a crystal that really has none.", "With a U, an order of the d orbitals can distort a crystal far more than it really does."], "caution": "Some of these results are doubtful; see the notes after them.", "structure": {"cell": {"a": 5.282, "b": 5.307, "c": 5.604, "alpha": 91.1, "beta": 117.22, "gamma": 119.67}, "sites": [["Mg", "1a", 0, 0, 0], ["Fe", "1a", 0.4304, 0.7117, 0.1499], ["Sn", "1a", 0.0122, 0.502, 0.5197], ["Sn", "1a", 0.4173, 0.2048, 0.6265], ["O", "1a", 0.203, 0.794, 0.3222], ["O", "1a", 0.2095, 0.9077, 0.8096], ["O", "1a", 0.509, 0.5988, 0.818], ["O", "1a", 0.5222, 0.3908, 0.3256], ["O", "1a", 0.8978, 0.294, 0.8095], ["O", "1a", 0.9319, 0.1187, 0.3252]], "relaxed_in": "r²SCAN+U (U = 2.5 eV on Fe)", "starting_structure": "a calculated one, made by putting other elements into a structure from the Materials Project or the Crystallography Open Database and relaxing it with the learned potential PET-OMat", "slab": {"atoms": 120, "thickness_A": 17.0, "surface_cell": {"a": 5.32, "b": 15.29, "gamma": 89.7}}}, "values": {"mean_surface_energy_J_per_m2": 1.12, "ionisation_energy_eV": [5.97, 5.71], "electron_affinity_eV": [4.79, 4.54], "ionisation_energy_hse06_eV": [6.17, 5.89], "electron_affinity_hse06_eV": [4.54, 4.26], "mean_tensile_surface_stress_averaged_over_directions_N_per_m": 1.7, "outer_atoms_move_out_from_slab_middle_A": [{"O": -0.02}, {"O": -0.03}], "moment_within_spheres_of_topmost_atoms_μB": [{"Fe": 3.37}, {"Fe": 3.34}], "their_moment_within_spheres_in_the_crystal_μB": [{"Fe": 3.42}, {"Fe": 3.42}]}, "ground_state": {"method": "r²SCAN+U", "program": "dft", "energy_above_hull_meV_per_atom": 19, "magnetic_order": "antiferromagnetic"}, "notes_on_the_results": {"notes": ["In HSE06 the crystal and the slab may have their open shells in different states, so its band edges are less sure.", "The cut breaks 7.4 Fe–O (2.13 to 2.31 Å), 7.4 Mg–O (2.06 to 2.25 Å) and 4.9 Sn–O (2.12 to 2.14 Å) bonds per nm², for the two new faces together.", "In the slab's middle, the orbitals that have a U started from the crystal's own filling. Near its faces they went on from a thinner slab's, which had started from that too. The free atoms were slightly shaken. Some or all of the outer Fe ions ended in another filling than the crystal's. The outer ions' other fillings weren't searched, and one may lie lower.", "The remaining notes are on the crystal's structure and ground state.", "The crystal's relaxation began in space group R3 with 10 atoms in the primitive cell, and didn't keep that symmetry.", "The lowest calculated mixture of competing phases rests on the fitted energy of Fe, with which that metal's compounds are usually off by 0.1 eV for each of its atoms, and seldom by over 0.3. Alloys and other metal-rich compounds of Fe are left out in r²SCAN+U, and one of them might lower the mixture."]}, "run_times": {"this_property": ["The learned potential PET-OMat, first guess at the structure, which DFT may not use (20 atoms): 10 s on 4 vCPUs (AMD EPYC).", "The learned potential PET-OMat, screening and relaxations of candidate slabs, 5 runs: from 64 s (at most 96 atoms, 1 face) to 4.0 min (at most 96 atoms, 13 faces) on 16 vCPUs (Intel Xeon), summing to 9.8 min.", "r²SCAN+U single point, 16 runs (spin-polarised): from 13 s (20 atoms, 48 k-points) to 24 min (60 atoms, 121 k-points, cell with vacuum) on 16 vCPUs (AMD EPYC), summing to 65 min.", "r²SCAN+U relaxation in a fixed cell, 7 runs (spin-polarised): from 28 s (20 atoms, 48 k-points, 5 steps) to 11 min (120 atoms, 8 k-points, cell with vacuum, 6 steps) on 16 vCPUs (AMD EPYC), summing to 29 min.", "r²SCAN+U single point with band energies, 3 runs (spin-polarised): from 8 s (20 atoms, 32 k-points, bands at 1 k-point) to 9.0 min (120 atoms, 8 k-points, bands at 22 k-points, cell with vacuum) on 16 vCPUs (AMD EPYC), summing to 14 min.", "HSE06 single point with band energies (20 atoms, 32 k-points, bands at 1 k-point, spin-polarised): 2.0 min on 16 vCPUs (Intel Xeon).", "PBEsol+U single point, 2 runs (20 atoms, 12 k-points, spin-polarised): 14 s each on 4 vCPUs (Intel Xeon).", "PBEsol+U search for the lowest filling of the orbitals (20 atoms, 12 k-points, spin-polarised, light settings): 59 s on 4 vCPUs (Intel Xeon Platinum 8259CL).", "HSE06 single point with band energies (20 atoms, 32 k-points, bands at 1 k-point, spin-polarised): 6.1 min on 16 vCPUs (AMD EPYC).", "HSE06 single point (40 atoms, 16 k-points, spin-polarised, cell with vacuum): 77 min on 16 vCPUs (AMD EPYC).", "HSE06 single point (80 atoms, 3 k-points, spin-polarised, cell with vacuum): 4.6 h on 32 vCPUs (AMD EPYC).", "HSE06 single point, with its SCF unconverged (80 atoms, 3 k-points, spin-polarised, cell with vacuum): 11 min on 32 vCPUs (AMD EPYC).", "r²SCAN+U single point, with its SCF unconverged (120 atoms, 8 k-points, spin-polarised, cell with vacuum): 31 min on 32 vCPUs (AMD EPYC).", "r²SCAN+U single point (120 atoms, 8 k-points, spin-polarised, cell with vacuum): 53 min on 32 vCPUs (AMD EPYC).", "Together these used 251 vCPU-hours.", "These runs were for 4 cuts of its faces together."]}}